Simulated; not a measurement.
{"property": "core-level binding energies and their shifts (XPS)", "molecule": "Sc(MeCp)3", "molecule_name": "tris(methylcyclopentadienyl)scandium", "structure_from": "One conformer of a single free molecule, which r²SCAN+rVV10 in our DFT code relaxed from the learned potential OrbMol's. Some such vapours are largely dimers, and some of these compounds may never have been made.", "definition": "A binding energy is the energy that takes one electron out of that atom's core shell, with the other electrons relaxed and the nuclei held, as in the main line of an X-ray photoelectron spectrum (XPS). It counts from the vacuum level. A shift is this line less the other, so that a positive one is a higher binding energy. Its initial-state part is the change in the depth of the shell's Kohn–Sham level without a hole, and its final-state part is the rest, which is negative where the hole is better screened. Satellites, multiplets and vibrations are left out.", "method": "Plane-wave PAW DFT in VASP 6.6.1, in r²SCAN, HSE06, RPBE and PBEsol, all on that one structure, with a cutoff of 450 eV, real-space projectors, Gaussian smearing of 0.05 eV and a cube 19 Å wide, with the Coulomb kernel cut off. The PAW files are Sc_sv, C and H. Each energy is the difference of two self-consistent total energies, with and without the hole (ΔSCF). The hole is spherical and has no spin, and the rest of the core is frozen. The runs have no spin. The electron leaves the molecule. With a hole the bands' fillings are held, with few or no empty bands, so VASP's warnings of too few bands and of their order are expected. The energy is minimised until a step gains under 3 meV, or for at most 40 steps (twice, if those still gain over 30), in PBEsol from the ground state's orbitals, and then in each other functional from the last one's. That aims at the state which grows out of the ground state, though where the hole pulls an empty level down, electrons can drift into it. Charges are Bader's, from critic2, and count the hole's own. They're only a rough guide to a shift, since a hole makes its atom's basin swell, and the border between two atoms of one element moves easily.", "scale": "The calculation gives only differences, so each functional is made to match one measured line of each element, which no shift depends on: Sc 2p3/2 at 398.3 eV from the Fermi level in scandium (as given by NIST Technical Note 1289), with HSE06 made to match r²SCAN on ScCp3 gas instead; C 1s at 290.84 eV in CH4 gas (as given by Wang and Chong, 2025). ", "known_errors": "Our lab check was on free molecules. r²SCAN missed 90 measured shifts between two gases or two atoms of one by 0.14 eV on average, or 7% of their mean size (HSE06 by 0.16 eV, RPBE by 0.21 eV and PBEsol by 0.17 eV), and by 0.8 at most, and had the right sign in 86 of the 86 of 0.2 eV or more. That met our own marks. It didn't cover all of this molecule's elements. A transition metal's own line in a compound is less sure: r²SCAN missed 6 measured shifts of Ti, Cr, Fe and Co between gases by 0.45 eV on average, or 18% (HSE06 by 0.30 eV). The scale of Sc is set in a metallic crystal, and carries over to other materials less well. On such scales r²SCAN's binding energies of gases were off from measurements by -0.1 to +0.1 eV for Sn, -1.2 to -0.3 eV for Ti, -1.1 to -0.3 eV for Cr, +0.3 to +0.4 eV for Fe and +0.2 to +0.9 eV for Co (at most 0.3%), and no other element was tested. A distance between such a line and another element's has that error too, and shifts between like compounds should be surer. On the molecules by which we chose the PAW files, r²SCAN's shifts differed on average from those of all-electron PySCF, whose whole core relaxes, by 0.06 eV for Sc (3%; 3 molecules; 0.05 eV in the final-state part alone) and 0.05 eV for C (1%; 10 molecules; 0.03 eV in the final-state part alone). A line also depends on its structure: bonds 0.02 Å shorter moved one molecule's Hf 4f by 0.22 eV.", "lines": [{"line": "Sc 2p3/2", "atom": "Sc1", "which_is": "Sc bonded to 15 C", "atoms_like_it_with_itself": 1, "bond_lengths_ang": {"C": "2.50 to 2.67"}, "binding_energy_eV": {"r²SCAN": 405.38, "HSE06": 405.39, "RPBE": 405.19, "PBEsol": 405.26}, "shifts": [{"from": "free ScCp3's Sc bonded to 15 C", "eV": {"r²SCAN": -0.36, "HSE06": -0.36, "RPBE": -0.35, "PBEsol": -0.36}, "initial-state_part_in_r²SCAN_eV": -0.25, "final-state_part_in_r²SCAN_eV": -0.11}], "in_r²SCAN": {"bader_charge_without_and_with_the_hole_e": [1.77, 1.6]}}, {"line": "C 1s", "atom": "C2", "which_is": "C bonded to H, 2 C and Sc", "atoms_like_it_with_itself": 6, "bond_lengths_ang": {"H": [1.08], "C": [1.41, 1.41], "Sc": [2.67]}, "binding_energy_eV": {"r²SCAN": 289.2, "HSE06": 289.26, "RPBE": 289.12, "PBEsol": 289.31}, "shifts": [{"from": "free CH4's C bonded to 4 H", "eV": {"r²SCAN": -1.64, "HSE06": -1.58, "RPBE": -1.72, "PBEsol": -1.53}, "initial-state_part_in_r²SCAN_eV": 0.27, "final-state_part_in_r²SCAN_eV": -1.91}], "in_r²SCAN": {"bader_charge_without_and_with_the_hole_e": [-0.02, -1.29]}}, {"line": "C 1s", "atom": "C3", "which_is": "C bonded to 3 C and Sc", "atoms_like_it_with_itself": 3, "bond_lengths_ang": {"C": [1.41, 1.42, 1.49], "Sc": [2.61]}, "binding_energy_eV": {"r²SCAN": 289.69, "HSE06": 289.76, "RPBE": 289.58, "PBEsol": 289.83}, "shifts": [{"from": "free CH4's C bonded to 4 H", "eV": {"r²SCAN": -1.15, "HSE06": -1.08, "RPBE": -1.26, "PBEsol": -1.01}, "initial-state_part_in_r²SCAN_eV": 0.72, "final-state_part_in_r²SCAN_eV": -1.87}], "in_r²SCAN": {"bader_charge_without_and_with_the_hole_e": [-0.08, -1.26]}}, {"line": "C 1s", "atom": "C4", "which_is": "C bonded to 3 H and C", "atoms_like_it_with_itself": 3, "bond_lengths_ang": {"H": [1.09, 1.09, 1.09], "C": [1.49]}, "binding_energy_eV": {"r²SCAN": 290.51, "HSE06": 290.52, "RPBE": 290.43, "PBEsol": 290.5}, "shifts": [{"from": "free CH4's C bonded to 4 H", "eV": {"r²SCAN": -0.33, "HSE06": -0.32, "RPBE": -0.41, "PBEsol": -0.34}, "initial-state_part_in_r²SCAN_eV": 0.58, "final-state_part_in_r²SCAN_eV": -0.91}], "in_r²SCAN": {"bader_charge_without_and_with_the_hole_e": [0.04, -1.11]}}, {"line": "C 1s", "atom": "C5", "which_is": "C bonded to H, 2 C and Sc", "atoms_like_it_with_itself": 6, "bond_lengths_ang": {"H": [1.08], "C": [1.41, 1.42], "Sc": [2.5]}, "binding_energy_eV": {"r²SCAN": 289.36, "HSE06": 289.43, "RPBE": 289.27, "PBEsol": 289.48}, "shifts": [{"from": "free CH4's C bonded to 4 H", "eV": {"r²SCAN": -1.48, "HSE06": -1.41, "RPBE": -1.57, "PBEsol": -1.36}, "initial-state_part_in_r²SCAN_eV": 0.37, "final-state_part_in_r²SCAN_eV": -1.85}], "in_r²SCAN": {"bader_charge_without_and_with_the_hole_e": [-0.17, -1.29], "range_of_the_like_atoms'_initial-state_shifts_from_this_one_eV": [-0.01, 0.08]}}], "agreement_of_the_functionals": {"shifts_whose_sign_they_agree_on": 5, "shifts_whose_sign_they_disagree_on": 0, "their_mean_span": "0.15 eV, or 15% of the shifts' mean size"}, "structure": {"about": "In Å. The atoms with lines are numbered.", "atoms": ["Sc1 0.00 0.00 0.00", "C2 1.45 2.17 -0.52", "C3 1.79 -1.85 -0.39", "C4 1.85 -2.65 -1.65", "C5 -1.53 -1.94 -0.37", "C 0.78 1.81 -1.71", "C 1.40 1.45 -3.02", "C -0.61 1.95 -1.46", "C -0.79 2.37 -0.12", "C 0.50 2.48 0.46", "H 2.52 2.15 -0.38", "H 1.50 2.33 -3.66", "H 2.40 1.03 -2.89", "H 0.80 0.72 -3.56", "H -1.39 1.78 -2.18", "H -1.72 2.59 0.36", "H 0.71 2.79 1.48", "C -2.64 0.05 -0.34", "C -2.39 -0.31 1.00", "C -2.85 0.41 2.22", "C -1.71 -1.56 0.97", "C -2.08 -0.93 -1.19", "H -3.13 0.96 -0.66", "H -2.99 1.48 2.03", "H -3.80 0.01 2.58", "H -2.13 0.31 3.04", "H -1.41 -2.12 1.85", "H -1.07 -2.85 -0.72", "H -2.11 -0.92 -2.27", "C 2.43 -0.60 -0.17", "C 1.20 -2.23 0.83", "C 1.41 -1.21 1.77", "C 2.20 -0.21 1.16", "H 3.02 -0.07 -0.90", "H 2.78 -3.24 -1.69", "H 1.84 -2.02 -2.54", "H 1.02 -3.36 -1.72", "H 0.61 -3.13 0.98", "H 1.06 -1.21 2.80", "H 2.57 0.68 1.64"]}, "run_times": ["the ground state of a molecule in VASP, in PBEsol and then RPBE and then r²SCAN and then HSE06 (40 atoms): 475 s on 16 vCPUs (AMD EPYC).", "a core hole of a molecule in VASP, in PBEsol and then RPBE and then r²SCAN and then HSE06, 5 runs (40 atoms): 396 to 521 s each on 16 vCPUs (AMD EPYC)."]}